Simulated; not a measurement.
{"formula": "BaIrGa3", "space_group": "Imma", "property": "electric field gradients and quadrupole couplings", "method": {"name": "r²SCAN", "program": "dft", "known_error": "These runs use's own PAW data, which differ from the ground state's."}, "notes": ["The gradients are for atoms at rest. Vzz is the tensor's principal value of largest size. A coupling is the size of eQVzz/h, for the isotope's tabulated quadrupole moment Q (Stone, IAEA, INDC(NDS)-0833, 2021). A site's number counts its element's sites in the structure's order.", "Spin–orbit coupling is left out, which can move the gradients at and beside Ir. In our tests it moved some heavy elements' by next to nothing, and Bi's in Bi₂Se₃ by over half."], "caution": "Some of these results are doubtful; see the notes after them.", "values": {"sites": {"Ba": {"Vzz_1e21_V_per_m2": 5.01, "asymmetry": 0.56, "isotope": "137Ba", "quadrupole_coupling_size_MHz": 28.6, "highest_NQR_line_MHz": 15.0}, "Ir": {"Vzz_1e21_V_per_m2": -10.9, "asymmetry": 0.55, "Vzz_axis": "at 89° to its shortest bond (to Ga)", "isotope": "191Ir", "quadrupole_coupling_size_MHz": 215, "highest_NQR_line_MHz": 113}, "Ga1": {"Vzz_1e21_V_per_m2": -12.8, "asymmetry": 0.33, "isotope": "69Ga", "quadrupole_coupling_size_MHz": 53.0, "highest_NQR_line_MHz": 27.0}, "Ga2": {"Vzz_1e21_V_per_m2": -17.3, "asymmetry": 0.71, "isotope": "69Ga", "quadrupole_coupling_size_MHz": 71.5, "highest_NQR_line_MHz": 38.6}}}, "structure": {"cell": {"a": 6.267, "b": 9.711, "c": 7.294}, "sites": [["Ba", "4e", 0, 0.25, 0.4039], ["Ir", "4a", 0, 0, 0], ["Ga", "4e", 0, 0.25, 0.9189], ["Ga", "8g", 0.25, 0.5528, 0.25]], "relaxed_in": "r²SCAN", "starting_structure": "a calculated one from the Open Quantum Materials Database"}, "ground_state": {"method": "r²SCAN", "program": "dft", "energy_above_hull_meV_per_atom": 0, "magnetic_order": "none"}, "notes_on_the_results": {"notes": ["By Löwdin's projections in the DFT code, Ir's d orbitals hold 8.08 electrons, and dxy + dx²−y² − (dxz + dyz)/2 − dz² is −0.16, with z along the axis of Vzz. These counts move charge from anions to cations, so they compare only between sites with like neighbours, and to about 0.03 electron. A positive imbalance makes Vzz more positive, but uneven p orbitals, which aren't counted, often outweigh it.", "The gradient at Ir is less sure than the known error says.", "At Ba, Ga1 and Ga2, a coarser mesh of k-points may change the gradient by up to a quarter, or by 0.04 × 10²¹ V/m² where it is small."]}, "run_times": {"this_property": ["r²SCAN single point with electric field gradients (10 atoms, 1,728 k-points): 2.5 min on 4 vCPUs (Intel Xeon).", "r²SCAN single point with electric field gradients on a coarser k-mesh as a check (10 atoms, 10×10×10 k-mesh): 25 s on 4 vCPUs (AMD EPYC).", "r²SCAN single point (10 atoms, 384 k-points): 39 s on 4 vCPUs (AMD EPYC).", "Together these used 14 vCPU-minutes."]}}